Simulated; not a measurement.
{"material": "amorphous Si₀.₆Al₀.₄O₁.₅₄N₀.₁₇ on GaN", "family": "amorphous insulators on GaN and silicon carbide", "design": {"channel": "GaN", "host": "Si", "guest": "Al", "share": 0.4, "nitrogen": 0.1}, "what": "band alignment of amorphous Si₀.₆Al₀.₄O₁.₅₄N₀.₁₇ on GaN(0001)", "method": "The line-up is the mean of 10 stacks in r²SCAN, and the insulator's edges are the median of 6 vibrating cells in dielectric-dependent PBE0. All were quenched with the learned potential PET-MAD. The channel's edges are HSE06's, with spin–orbit coupling. The code is our DFT code, but for the channel's lattice and spin–orbit shift and the permittivity, which are VASP's. The interfaces are abrupt, with no interlayer. A stack has a gap if r²SCAN gives it over 0.3 eV at its one k-point. The others are averaged in, and the barriers are unsound if they are the majority. The optical permittivity is from r²SCAN in VASP.", "check_against_measurements": {"summary": "Barriers for holes were compared with 18 photoemission values from three groups, mostly of simple oxides on GaN. A change of insulator within one group's values was 0.63 eV off, against 1.03 eV for predicting no change, but among the metal oxides alone it was hardly better than predicting no change. Barriers for electrons failed the same check (1.6 eV off, no better than no change), and oxynitrides, the interface's own dipole and the other properties are unchecked.", "properties": {"barrier for holes": {"bar": "missed, with an error in a change of 0.63 eV, where 0.5 was allowed and predicting no change gives 1.03", "least_change_taken_as_resolved": "0.65 eV"}}, "failed": {"barrier for electrons": "an error in a change of 1.63 eV, against a bar of 0.50 and 1.60 for predicting no change"}}, "known_limit": "Against 12 measured cases on GaN and SiC, ten of this method's conduction edges were within about 0.8 eV, as often high as low. MgO's was about 3 eV too low, and that of an oxide of Al and Ti 1.5 eV too high. So a change in the barrier for electrons between insulators was no better than predicting none.", "caveats": ["By our own rule, a cell is partly crystallised if its cations' strongest Bragg peak is over half a perfect crystal's. Glassy ones have 0.15 to 0.4 of it, and some lie between.", "The hybrid's gaps of these glasses can miss those of real films by about 2 eV either way. Silica's is 9.9 eV against a measured 8.9 (Afanas'ev and Stesmans, 2000), and MgO's barriers on GaN are 2.3 eV for holes and 0.1 for electrons, against a measured 1.2 and 2.8 (Supardan and colleagues, 2019)."], "against_photoemission": "This very pair wasn't compared. In the check's SiO₂ on GaN, the barrier for holes is within 0.1 eV of the median of 2 series of measurements (whose values span 1.2 eV). Nitrogen moves the valence edge, and this design may miss by another amount.", "percent_of_stacks_with_a_gap": 60.0, "channel_gap_ev": 3.154, "values": {"electron_barrier_ev": 3.928, "hole_barrier_ev": 0.775, "insulator_gap_ev": 7.857, "density_g_cm3": 2.423, "optical_permittivity": 2.402}, "standard_errors_of_sampling": {"electron_barrier_ev": 0.177, "hole_barrier_ev": 0.19, "insulator_gap_ev": 0.152, "density_g_cm3": 0.031, "optical_permittivity": 0.023}, "partly_crystallised_but_counted_with_the_rest": {"stacks": "0 of 10", "cells_of_the_glass": "0 of 6"}, "definitions": "The barrier for holes is the channel's valence edge less the insulator's, and that for electrons is the insulator's conduction edge less the channel's. By our own rule, the glass's valence edge passes over one filled level for every 20 anions, which in oxides usually puts it 0.2 to 0.7 eV under the highest, and with nitrogen can put it further. Its conduction edge passes over up to as many empty levels that are spread over fewer than ten atoms.", "run_times": ["r²SCAN and HSE06 on the channel's crystal in our DFT code (4 atoms): 11 s on 16 vCPUs (Intel Xeon).", "melt, quench and vibrations of the glass with PET-MAD, 6 runs (122 atoms): 3,260 to 3,949 s each on 4 vCPUs (AMD EPYC).", "r²SCAN relaxation of the glass in our DFT code, 6 runs (122 atoms): 110 to 464 s each on 16 vCPUs (AMD EPYC, Intel Xeon).", "levels of the glass in our DFT code, once with HSE06 and twice with dielectric-dependent PBE0, 6 runs (122 atoms): 209 to 330 s each on 16 vCPUs (AMD EPYC, Intel Xeon).", "melt and quench of the insulator on the channel with PET-MAD, 10 runs (304 atoms): 671 to 2,157 s each on 16 vCPUs (AMD EPYC, Intel Xeon).", "r²SCAN relaxation of the stack in our DFT code, 10 runs (394 atoms): 447 to 1,573 s each on 16 vCPUs (AMD EPYC, Intel Xeon)."]}